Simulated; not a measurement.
{"formula": "MgHf3Rh4", "space_group": "R-3m", "property": "optical response and colour of a metal", "method": {"name": "r²SCAN", "program": "dft", "known_error": "In our tests on 21 metals, its reflectance near 633 nm missed the measured one by 4 percentage points in the median, but by 19 to 28 in copper, TiN and AuAl₂, and in an earlier test by 38 in VN."}, "notes": ["The spectrum is that of independent particles, without local fields or spin–orbit coupling. The free electrons' damping isn't calculated, but taken as 0.1 eV. The transitions between bands are smeared by 0.1 eV, and their lifetimes, which would smooth peaks and dips, are left out.", "A reflectance is a flat surface's at normal incidence, and the colour is that of its mirror reflection in daylight. They and ε are means over polarisations. The film is free-standing and has that mean ε, and the sunlight is AM1.5G. The sphere is far smaller than the wavelength, and a value for a range is a mean over photon energy. The dip is the lowest clear local minimum from 390 to 750 nm, and its place is only rough.", "The lowest plasmon is taken as the first energy at which ε₁ rises through zero with an ε₂ under 2, or under 5 if that zero is sharp. The strongest peak of energy loss can lie far higher. Over 8 eV ε₁ often grazes zero, so the plasmon can be many eV wide, and another zero could have counted. Its energy hasn't been tested against measurement."], "structure": {"cell": {"a": 4.557, "c": 22.318}, "sites": [["Mg", "3a", 0, 0, 0], ["Hf", "3b", 0, 0, 0.5], ["Hf", "6c", 0, 0, 0.2546], ["Rh", "6c", 0, 0, 0.1283], ["Rh", "6c", 0, 0, 0.3785]], "relaxed_in": "r²SCAN", "starting_structure": "a calculated one from the Alexandria database"}, "values": {"unscreened_plasma_energy_of_free_electrons_eV": 5.06, "least_unscreened_plasma_energy_over_polarisations_eV": 4.93, "polarisation_of_plasmon_and_onset": "none, as they are those of the mean ε", "lowest_plasmon_eV": 12.67, "interband_onset_eV": null, "reflectance_percent": {"450 nm": 36, "550 nm": 34, "633 nm": 40, "650 nm": 41}, "permittivity_at_633_nm": {"ε1": 1.4, "ε2": 10}, "dip_in_reflectance": {"wavelength_nm": 530, "reflectance_percent": 33}, "interband_ε2": {"0.5 eV": 41, "0.75 eV": 25, "1 eV": 14, "1.25 eV": 12, "1.5 eV": 12, "2 eV": 9.6, "3 eV": 13, "5 eV": 14}, "colour_CIELAB": {"L*": 66, "a*": 6, "b*": -2, "C*": 6}, "sunlight_absorbed_by_an_opaque_piece_percent": 47, "daylight_through_a_10_nm_film_percent": 43, "width_of_hyperbolic_range_eV": 0.0, "absorption_of_a_small_sphere_in_water_um2_per_um3": {"400 to 700 nm": 15, "700 to 1350 nm": 9.6}, "mean_interband_ε2_from_800_to_2500_nm": 19}, "ground_state": {"method": "r²SCAN", "program": "dft", "energy_above_hull_meV_per_atom": 26, "magnetic_order": "none"}, "notes_on_the_results": {"notes": ["The free electrons' plasma energy is 5.06 eV (5.1 across c and 4.9 along c). The mean ε₁ first rises through zero at 1.77 eV, but with an ε₂ of 11 that is too damped to count as a plasmon. The lowest zero that is sharp, or has little loss, is the plasmon at 12.67 eV.", "Up to 8 eV, the mean ε₂ of the transitions between bands has a local peak of 19 at 4.6 eV. It is already over 1 at 0.3 eV, the lowest energy that is looked at, so no onset is given. A clear window, in which it stays under 1 just above the plasmon, is looked for only where the plasmon lies under 5 eV.", "At 633 nm, depending on the polarisation, it reflects 39% across c and 42% along c, a contrast of 4 points by the unrounded values.", "Between 0.5 and 5 eV, a small sphere of it in water absorbs with its most prominent peak at 2.04 eV, where its cross-section for each volume is 17 μm² per μm³ and ε is 1.9 + 9.1i for the polarisation that absorbs most. By 5 eV that cross-section has risen further, to 39. The sphere's plasmon needs ε₁ near −3.5 and a small ε₂.", "From 4.64 eV to 4.70 eV, ε₁ is negative for one polarisation and positive for another. But to count as hyperbolic it has to be larger in size than ε₂ in both, and no such range is 0.05 eV wide. Within that stretch it comes nearest at 4.67 eV, where ε is −0.93 + 19i across c and 0.63 + 19i along c."]}, "run_times": {"this_property": ["r²SCAN single point with independent-particle optics (8 atoms, 500 k-points, 155 bands, k·p interpolation between the k-points): 85 s on 4 vCPUs (AMD EPYC)."]}}